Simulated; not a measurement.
{"formula": "BiOS", "space_group": "I4/mmm", "property": "band gap under pressure", "method": {"name": "r²SCAN+rVV10, from cells of slightly less and more volume with the shape and atoms relaxed, at 0 K", "program": "dft", "known_error": "In our tests of r²SCAN on nine mostly stiff crystals without moments, the gap's dE/d ln V was on average 1.0 eV from the measured one and its dE/dP 7 meV per GPa, though a soft crystal's error per GPa can be many times that."}, "notes": ["The slopes leave out spin–orbit coupling, which can change them.", "The remaining notes are on the crystal's structure and ground state.", "Without spin–orbit coupling, the gap in r²SCAN+rVV10 of a compound of Pb, Bi or Po can be far wider than the real one, as it is in PbTe and Bi₂Te₃.", "With spin–orbit coupling a gap in r²SCAN+rVV10 is usually too narrow, so it needn't be nearer the real one than the gap without."], "caution": "Some of these results are doubtful; see the notes after them.", "structure": {"cell": {"a": 3.915, "c": 14.578}, "sites": [["Bi", "4e", 0, 0, 0.1629], ["O", "4d", 0, 0.5, 0.25], ["S", "4e", 0, 0, 0.4291]], "relaxed_in": "r²SCAN+rVV10", "starting_structure": "a calculated one from the Alexandria database"}, "values": {"gap_slope_with_pressure_meV_per_GPa": -14.3, "gap_slope_with_log_volume_eV": 1.18, "least_direct_gap_slope_with_log_volume_eV": -2.63, "hydrostatic_bulk_modulus_GPa": 82.4}, "ground_state": {"method": "r²SCAN+rVV10", "program": "dft", "energy_above_hull_meV_per_atom": 81, "band_gap_eV": 0.58, "band_gap_with_spin_orbit_eV": 0.46, "magnetic_order": "none"}, "notes_on_the_results": {"notes": ["With 2% less and more volume (steps of 0.02 in ln V), and the shape and atoms relaxed, the pressure changes by +1.72 and −1.58 GPa, which is a bulk modulus of 82.4 GPa. Each 1% of volume changes a by 0.25% and c by 0.49%.", "The r²SCAN+rVV10 gap changes by −25 meV when squeezed and by +22 meV when stretched, so dE/d ln V is 1.18 eV and dE/dP is −14.3 meV per GPa.", "The least direct gap changes by +53 meV when squeezed and by −53 meV when stretched, so its dE/d ln V is −2.63 eV and its dE/dP is 31.9 meV per GPa.", "In this method a strain lowers the structure's energy, so it is mechanically unstable, and these results are for it with its symmetry kept."]}, "run_times": {"this_property": ["r²SCAN+rVV10 relaxation in a fixed cell, 5 runs (6 atoms, 400 k-points): from 7 s (1 step) to 23 s (4 steps) on 4 vCPUs (AMD EPYC), summing to 62 s.", "r²SCAN+rVV10 single point with band energies, 3 runs (6 atoms, 243 k-points, bands at 51 k-points): 8 to 9 s each on 4 vCPUs (AMD EPYC), summing to 25 s.", "Together these used 5.8 vCPU-minutes."]}}